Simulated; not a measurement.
{"material": "P-3m1 PtSe₂(0001) on P6₃/m Si₃N₄(0001)", "family": "metals on semiconductors and insulators", "design": {"substrate": "Si3N4", "film": "PtSe2", "fit": 1}, "method": "One abrupt interface between two stoichiometric slabs in vacuum, at 0 K, with the film strained to the substrate. Indices are on the axes of each space group's standard setting. Each crystal was relaxed beforehand in r²SCAN+rVV10 in VASP. The learned potential PET-MAD ranked its faces and endings, and with D3 chose the arrangement, and but for magnetic metals and some other magnets set the film's thinning and inner displacements and each slab's far face, which DFT holds as they are. r²SCAN+rVV10 in our DFT code (PAW, 480 eV, dipole correction) relaxed up to 6 Å on each side of the interface, and the same atoms of each slab alone, for up to three pairs of endings. The values are those of the pair with the highest work of separation less the cost of its two cuts, which is the potential's less what the bare slabs gain in DFT. Band edges are those of the unstrained bulk crystals in HSE06, plus any spin–orbit shift from r²SCAN in VASP, lined up by the atoms' potentials in each slab's middle, and followed to the interface along any field there.", "check_against_measurements": {"summary": "The barriers were compared with published measurements on 249 pairs, whatever face was measured and with a pair's two barriers related by its measured gap, and were 0.45 eV off for electrons and 0.53 for holes (root mean square), with the largest misses on wide gaps. Their differences between two substrates under one metal beat predicting none, though for electrons only narrowly without the gaps of over 5 eV, but those between two metals on one substrate didn't: they were 0.44 eV off against 0.38, though 70% of those measured at 0.2 eV or more had the right sign. The works were compared with those of 62 pairs, mostly from liquid drops on ceramics or glass and then raised by 28% (the median by which the solid metals' calculated surface energies exceed their liquids' measured surface tensions), and were 0.76 J/m² too high on average, most of all on nitrides, SiC and diamond, and their differences were worse than predicting none (1.04 against 0.54 J/m²). The dipole is unchecked. Where two metals' barriers were calculated to differ by 0.65 eV or more, the measured difference was typically a third of that, so a ranking of metals is the calculation's, and may not hold in real contacts. The 25 electron barriers that were calculated at 0.6 eV or less, with 1.5 eV or more for holes, were 0.5 eV too low on average. About a fifth of the library was added after this comparison: most of its magnets, ordered alloys and semimetals, every crystal of over 24 atoms, and those with Pr, Nd or a noble gas. Eleven electron barriers with those metals, seven of them Cr's, were then 0.77 eV off, or 0.43 without Cr on BN, which was 2.2 eV too low. Three more were stopped unfinished.", "properties": {"electron barrier": {"bar": "missed, with an error in a change of substrate of 0.63 eV, against a bar of 0.40 and 1.31 for predicting no change", "least_change_taken_as_resolved": "0.65 eV"}, "hole barrier": {"bar": "missed, with an error in a change of substrate of 0.80 eV, against a bar of 0.40 and 1.71 for predicting no change", "least_change_taken_as_resolved": "0.8 eV"}}, "failed": {"a barrier's change between two metals on one substrate": "an error of 0.44 eV, against a bar of 0.40 and 0.38 for predicting no change", "work of separation": "an error in a change of 1.04 J/m², against a bar of 0.45 and 0.54 for predicting no change"}}, "known_limit": "Against measurements of liquid metals on crystals with a gap, this method's works of separation did worse than predicting no change. They are those of ideal, clean faces, and can be many times the measured ones, above all on diamond, SiC and nitrides.", "warnings": ["Nothing tests how far the two crystals would react in time, or whether this interface could be grown. Other faces, endings or oxygen contents can give very different values."], "caution": "Some of these results are doubtful; see the notes after them.", "substrate": {"formula": "Si3N4", "space_group": "P6_3/m", "lattice_lengths_A": [7.597, 7.597, 2.903], "face": "(0001)", "cells_in_the_ending": 1, "outer_planes_before_relaxing": "Si₃N₄, Si₃N₄ at 1.5 Å, Si₃N₄ at 2.9 Å", "on_the_relaxed_bare_face": "each element's outermost atom lies at a depth of 0.0 Å for N and 0.5 Å for Si", "hse06_gap_eV": 5.79, "r2scan_rvv10_gap_without_spin_orbit_coupling_eV": 4.97, "spin_orbit_coupling_included": false, "bare_ionisation_energy_eV": 6.82, "bare_electron_affinity_eV": 1.03}, "film": {"formula": "PtSe2", "space_group": "P-3m1", "lattice_lengths_A": [3.73, 3.73, 5.346], "face": "(0001)", "cells_in_the_ending": 1, "outer_planes_before_relaxing": "Se, Pt at 1.3 Å, Se at 2.6 Å", "on_the_relaxed_bare_face": "each element's outermost atom lies at a depth of 0.0 Å for Se and 1.3 Å for Pt", "note": "The lattice lengths are the unstrained crystal's, and the bare levels the strained film's.", "bare_work_function_eV": 4.99}, "fit": "4 cells of PtSe₂(0001) on 1 of Si₃N₄(0001), with [2-1-10] along [11-20], in 50.0 Å² and 127 atoms; the film is strained by +1.8% and +1.8% in the plane and −2.7% along its normal", "values": {"electron_barrier_eV": 5.05, "hole_barrier_eV": 0.74, "work_of_separation_J_per_m2": 0.65, "shortest_distance_across_A": 2.5, "interface_dipole_eV": -1.09}, "standard_errors": {"electron_barrier_eV": 0.11, "hole_barrier_eV": 0.11, "interface_dipole_eV": 0.11}, "definitions": {"electron_barrier_eV": "The substrate's conduction edge less the Fermi level.", "hole_barrier_eV": "The Fermi level less the substrate's valence edge.", "work_of_separation_J_per_m2": "The energy to part the interface into two relaxed slabs, with the film still strained.", "shortest_distance_across_A": "The shortest distance between an atom of the substrate and one of the film.", "interface_dipole_eV": "How far joining raises the film's levels against the substrate's, from where a common vacuum level puts them.", "standard_errors": "Rough allowances for tied endings, a field in a slab, charge in r²SCAN's bands or a semimetal's gap on the k-mesh. They aren't statistical, and leave out the method's own error."}, "search": ["the learned potential PET-MAD, with D3's dispersion, relaxed 32 placings, and has a work of separation of 0.75 J/m² for this one", "Si₃N₄ ends, before relaxing and in one cell of its face, in Si₃N₄, Si₃N₄ at 1.5 Å, Si₃N₄ at 2.9 Å", "PtSe₂ ends, before relaxing and in one cell of its face, in Se, Pt at 1.3 Å, Se at 2.6 Å"], "other_endings": [], "bonding": "shortest distance across 2.50 Å (Se–Si, the film's atom first); contacts within 1.17 times their covalent radii and 0.7 Å of both atoms' shortest: Se–Si 6.0 per nm² at 2.50 Å", "structure": {"cell_A": [[7.597, 0.0, 0.0], [-3.799, 6.579, 0.0], [0.0, 0.0, 46.08]], "symbols": "Si Si Si N N N N Si Si Si N N N N Si Si Si N N N N Si Si Si N N N N Si Si Si N N N N Si Si Si N N N N Si Si Si N N N N Si Si Si N N N N Si Si Si N N N N Si Si Si N N N N Si Si Si N N N N Si Si Si N N N N Si Si Si N N N N Se Pt Se Se Pt Se Se Pt Se Se Pt Se Se Pt Se Se Pt Se Se Pt Se Se Pt Se Se Pt Se Se Pt Se Se Pt Se Se Pt Se", "substrate_atoms": 91, "positions_from_the_learned_potential_A": [[0.04, 2.71, 7.13], [-1.48, 5.19, 7.13], [1.43, 5.27, 7.12], [-0.0, 4.39, 6.66], [1.41, 1.93, 6.86], [4.76, 4.4, 6.86], [5.22, 0.26, 6.85], [3.98, 3.91, 8.26], [5.19, 1.18, 8.26], [2.23, 1.5, 8.26], [3.8, 2.19, 8.32], [2.34, 4.55, 8.36], [-1.04, 2.27, 8.36], [-1.32, 6.34, 8.36], [-0.19, 2.65, 9.83], [-1.41, 5.41, 9.83], [1.59, 5.1, 9.83], [-0.0, 4.39, 9.78], [1.38, 1.91, 9.78], [4.76, 4.43, 9.78], [5.25, 0.24, 9.78], [4.01, 3.91, 11.24], [5.18, 1.16, 11.24], [2.21, 1.52, 11.24], [3.8, 2.19, 11.25], [2.42, 4.6, 11.26], [-1.02, 2.19, 11.26], [-1.39, 6.37, 11.26], [-0.22, 2.67, 12.7], [-1.38, 5.43, 12.7], [1.59, 5.06, 12.7], [-0.0, 4.39, 12.7], [1.37, 1.97, 12.7], [4.82, 4.41, 12.7], [5.2, 0.2, 12.7], [4.01, 3.91, 14.15], [5.18, 1.15, 14.15], [2.21, 1.52, 14.15], [3.8, 2.19, 14.15], [2.43, 4.61, 14.15], [-1.02, 2.17, 14.15], [-1.41, 6.38, 14.15], [-0.22, 2.67, 15.6], [-1.38, 5.43, 15.6], [1.59, 5.06, 15.6], [-0.0, 4.39, 15.6], [1.37, 1.97, 15.6], [4.82, 4.41, 15.6], [5.2, 0.2, 15.6], [4.01, 3.91, 17.05], [5.18, 1.15, 17.05], [2.21, 1.52, 17.05], [3.8, 2.19, 17.05], [2.43, 4.61, 17.05], [-1.02, 2.17, 17.05], [-1.41, 6.38, 17.05], [-0.22, 2.67, 18.5], [-1.38, 5.43, 18.5], [1.59, 5.06, 18.5], [-0.0, 4.39, 18.5], [1.37, 1.97, 18.5], [4.82, 4.41, 18.5], [5.2, 0.2, 18.5], [4.0, 3.91, 19.96], [5.18, 1.16, 19.96], [2.21, 1.51, 19.96], [3.8, 2.19, 19.92], [2.41, 4.6, 19.95], [-1.02, 2.19, 19.95], [-1.39, 6.37, 19.95], [-0.17, 2.66, 21.4], [-1.41, 5.4, 21.4], [1.58, 5.1, 21.4], [0.0, 4.38, 21.41], [1.39, 1.93, 21.4], [4.77, 4.42, 21.4], [5.24, 0.24, 21.4], [3.96, 3.9, 22.9], [5.2, 1.2, 22.9], [2.24, 1.48, 22.9], [3.8, 2.19, 22.8], [2.37, 4.6, 22.86], [-0.99, 2.23, 22.86], [-1.37, 6.32, 22.86], [0.02, 2.66, 24.2], [-1.5, 5.24, 24.19], [1.49, 5.26, 24.2], [0.0, 4.39, 24.44], [1.48, 1.95, 24.29], [4.75, 4.32, 24.29], [5.17, 0.3, 24.29], [1.91, 1.11, 39.42], [1.91, 3.3, 38.15], [3.81, 2.21, 36.9], [1.91, 1.11, 34.24], [1.91, 3.3, 32.97], [3.81, 2.21, 31.71], [1.91, 1.07, 29.1], [1.9, 3.26, 27.86], [3.8, 2.2, 26.54], [5.71, 1.11, 39.42], [-1.89, 3.3, 38.15], [0.01, 2.21, 36.9], [5.71, 1.11, 34.24], [-1.89, 3.3, 32.97], [0.01, 2.21, 31.71], [5.72, 1.13, 29.1], [5.67, 3.31, 27.85], [-0.11, 2.22, 26.63], [0.01, 4.4, 39.42], [3.81, 0.01, 38.15], [1.91, 5.5, 36.9], [0.01, 4.4, 34.24], [3.81, 0.01, 32.97], [1.91, 5.5, 31.71], [0.0, 4.39, 29.16], [3.83, 0.03, 27.85], [1.95, 5.38, 26.62], [3.81, 4.4, 39.42], [0.01, 0.01, 38.15], [-1.89, 5.5, 36.9], [3.81, 4.4, 34.24], [0.01, 0.01, 32.97], [-1.89, 5.5, 31.71], [3.77, 4.39, 29.1], [0.0, 0.0, 27.8], [-1.82, 5.58, 26.62]], "relaxed_positions_A": [[0.04, 2.71, 7.13], [-1.48, 5.19, 7.13], [1.43, 5.27, 7.12], [-0.0, 4.39, 6.66], [1.41, 1.93, 6.86], [4.76, 4.4, 6.86], [5.22, 0.26, 6.85], [3.98, 3.91, 8.26], [5.19, 1.18, 8.26], [2.23, 1.5, 8.26], [3.8, 2.19, 8.32], [2.34, 4.55, 8.36], [-1.04, 2.27, 8.36], [-1.32, 6.34, 8.36], [-0.19, 2.65, 9.83], [-1.41, 5.41, 9.83], [1.59, 5.1, 9.83], [-0.0, 4.39, 9.78], [1.38, 1.91, 9.78], [4.76, 4.43, 9.78], [5.25, 0.24, 9.78], [4.01, 3.91, 11.24], [5.18, 1.16, 11.24], [2.21, 1.52, 11.24], [3.8, 2.19, 11.25], [2.42, 4.6, 11.26], [-1.02, 2.19, 11.26], [-1.39, 6.37, 11.26], [-0.22, 2.67, 12.7], [-1.38, 5.43, 12.7], [1.59, 5.06, 12.7], [0.0, 4.39, 12.7], [1.37, 1.97, 12.7], [4.82, 4.41, 12.7], [5.2, 0.2, 12.7], [4.01, 3.91, 14.15], [5.18, 1.15, 14.15], [2.21, 1.52, 14.15], [3.8, 2.19, 14.15], [2.43, 4.61, 14.15], [-1.02, 2.17, 14.15], [-1.41, 6.38, 14.15], [-0.22, 2.67, 15.6], [-1.38, 5.43, 15.6], [1.59, 5.06, 15.6], [0.0, 4.39, 15.6], [1.37, 1.97, 15.6], [4.82, 4.41, 15.6], [5.2, 0.2, 15.6], [4.01, 3.91, 17.05], [5.18, 1.15, 17.05], [2.21, 1.52, 17.05], [3.8, 2.19, 17.05], [2.43, 4.61, 17.05], [-1.02, 2.17, 17.05], [-1.41, 6.38, 17.05], [-0.22, 2.67, 18.5], [-1.38, 5.43, 18.5], [1.59, 5.06, 18.5], [0.0, 4.39, 18.5], [1.37, 1.97, 18.5], [4.82, 4.41, 18.5], [5.2, 0.2, 18.5], [4.0, 3.91, 19.96], [5.18, 1.16, 19.96], [2.21, 1.51, 19.96], [3.8, 2.19, 19.94], [2.42, 4.61, 19.96], [-1.02, 2.18, 19.96], [-1.4, 6.37, 19.96], [-0.18, 2.66, 21.4], [-1.41, 5.4, 21.4], [1.58, 5.1, 21.4], [0.0, 4.39, 21.43], [1.38, 1.93, 21.41], [4.78, 4.42, 21.41], [5.24, 0.24, 21.41], [3.96, 3.9, 22.9], [5.2, 1.2, 22.9], [2.24, 1.48, 22.9], [3.8, 2.19, 22.82], [2.37, 4.61, 22.88], [-0.99, 2.22, 22.88], [-1.38, 6.33, 22.88], [0.01, 2.66, 24.2], [-1.5, 5.24, 24.2], [1.49, 5.26, 24.2], [0.0, 4.39, 24.48], [1.47, 1.96, 24.31], [4.76, 4.32, 24.31], [5.16, 0.3, 24.31], [1.9, 1.1, 39.42], [1.9, 3.29, 38.15], [3.8, 2.2, 36.9], [1.9, 1.1, 34.24], [1.9, 3.29, 32.97], [3.8, 2.2, 31.71], [1.91, 1.08, 29.14], [1.9, 3.26, 27.89], [3.8, 2.2, 26.56], [5.7, 1.1, 39.42], [-1.9, 3.29, 38.15], [0.0, 2.2, 36.9], [5.7, 1.1, 34.24], [-1.9, 3.29, 32.97], [-0.0, 2.2, 31.71], [5.71, 1.12, 29.14], [5.67, 3.31, 27.89], [-0.11, 2.2, 26.65], [0.0, 4.39, 39.42], [3.8, 0.0, 38.15], [1.9, 5.49, 36.9], [-0.0, 4.39, 34.24], [3.8, 0.01, 32.97], [1.9, 5.49, 31.71], [0.0, 4.39, 29.18], [3.83, 0.02, 27.89], [1.95, 5.38, 26.65], [3.8, 4.39, 39.42], [0.0, 0.0, 38.15], [-1.9, 5.49, 36.9], [3.8, 4.39, 34.24], [-0.0, 0.01, 32.97], [-1.9, 5.49, 31.71], [3.78, 4.39, 29.14], [0.0, 0.0, 27.85], [-1.83, 5.58, 26.65]], "largest_force_eV_per_A": 0.01}, "notes_on_the_results": {"warnings": ["PtSe₂ has few states at its Fermi level, which its faces, strain or doping can therefore move, and it's calculated without spin–orbit coupling. On this k-mesh its slab shows a gap of 0.23 eV, within which that level is unsure, and the standard errors allow half of it.", "The calculated cell of PtSe₂ differs in shape from its measured one by over 5%, so the fit and the strains may not be the real crystal's."]}, "run_times": ["structure search with the learned potential PET-MAD and D3 (127 atoms): 368 s on 16 vCPUs (AMD EPYC).", "r²SCAN+rVV10 potentials and edges of a bulk crystal in our DFT code (14 atoms): 7 s on 16 vCPUs (AMD EPYC).", "HSE06 band edges of a bulk crystal in our DFT code (14 atoms): 12 s on 16 vCPUs (AMD EPYC).", "r²SCAN+rVV10 relaxation of a slab in our DFT code, 3 runs (36 to 127 atoms): 34 to 471 s each on 16 vCPUs (AMD EPYC).", "r²SCAN+rVV10 single point of a slab in our DFT code (127 atoms): 393 s on 60 vCPUs (AMD EPYC).", "r²SCAN+rVV10 single point of a slab in our DFT code, 2 runs (36 to 91 atoms): 104 to 156 s each on 16 vCPUs (AMD EPYC)."]}